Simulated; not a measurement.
{"formula": "MgV2O2F6", "space_group": "P1", "property": "lattice thermal conductivity", "of": {"temperature_K": 300}, "method": {"name": "the phonons' Boltzmann equation with three-phonon, four-phonon and isotope scattering but none by spins, and wave-like tunnelling between branches, on forces from r²SCAN+U", "program": "The DFT code, phono3py 4.13 and FourPhonon 1.3, with our own scripts for the force constants", "known_error": "In our test of r²SCAN near 300 K on 44 crystals that are bonded in three dimensions, it lay typically 13% above single crystals' measured values and 50% above polycrystals', and one in ten was off by a factor of 2. None of those was a metal or a magnet, or held hydrogen."}, "notes": ["The crystal is taken as perfectly ordered, and any mixing of its elements on one kind of site, as in a solid solution, would usually lower the conductivity, and greatly if their masses differ widely.", "The conductivity is a mean over directions, for the perfect lattice as it is at 0 K, whether or not that survives to this temperature.", "The force constants were fitted to the forces in 296 randomly displaced supercells, with Born charges found by perturbation theory with PBEsol+U, on the crystal as relaxed in that, with a U of 2.4 eV on V.", "The forces are those of the ferromagnetic state that was calculated, at 0 K. Heat that the spins carry is left out, and so is their scattering of phonons. That scattering would lower the lattice's part, above all where the spins are disordered. In our test at 300 K, MnF₂, MnO and MnTe, and NiO and Fe₂O₃ with a U, came out at 0.7 to 1.4 times their measured conductivities, but Cr₂O₃ at 3.4 times.", "The strongest bonds set the cubic forces' share, which says little of a loosely held atom.", "The carriers' medians are weighted by the heat that each mode carries, and that of the free path needn't be the product of the other two. These medians follow whichever modes still carry the heat, so more scattering can raise them.", "Branches are counted from the lowest at each wavevector.", "The phonons' mesh has 891 wavevectors, and a listed mode's share of the heat is that of all its equivalent wavevectors together. The modes nearest Γ also stand for the longer waves that the mesh misses, so their shares, and those of the lowest frequencies, depend on the mesh.", "Tunnelling between branches is in the conductivity, and is left out of the shares of the heat and of the medians.", "An element's sites are numbered in the order in which the structure lists them.", "The heat capacity and the diffusivity too are the vibrations' alone.", "Wavevectors q are in the reciprocal axes of the conventional cell.", "The remaining notes are on the crystal's structure and ground state.", "In our tests on five chlorides and bromides, the gap in r²SCAN with a U was up to 1.5 eV too narrow. We have tested no fluoride, whose gap may be several eV too narrow.", "r²SCAN+U can choose the wrong magnetic order, or give one to a crystal that really has none.", "A U can give moments to a compound with one d electron that really has none, as it does the metal SrVO₃, and VO₂, whose ions really pair."], "caution": "Some of these results are doubtful; see the notes after them.", "values": {"conductivity_W_per_m_K": 3.4, "conductivity_by_axis_W_per_m_K": {"a": 3.7, "b": 4.1, "c": 2.6}, "principal_conductivities_W_per_m_K": [2.2, 3.6, 4.3], "isotopically_pure_conductivity_W_per_m_K": 3.4, "conductivity_in_100_nm_grains_W_per_m_K": 2.7, "conductivity_by_axis_within_one_100_nm_grain_W_per_m_K": {"a": 3.1, "b": 3.2, "c": 1.9}, "frequency_below_which_heat_is_carried_in_100_nm_grains_cm-1": {"50%": 66, "90%": 293}, "percent_of_heat_by_the_lowest_three_branches_in_100_nm_grains": 71, "lattice_thermal_diffusivity_mm2_per_s": 1.4, "isochoric_heat_capacity_MJ_per_m3_K": 2.4, "heat_carriers": {"median_free_path_nm": 16, "median_speed_km_per_s": 2.6, "median_lifetime_ps": 5.2, "percent_of_heat_capacity_that_carries_half_the_heat": 1.2}, "frequency_below_which_heat_is_carried_cm-1": {"50%": 56, "90%": 241}, "percent_of_heat_by_frequency_cm-1": {"0 to 50": 43, "50 to 100": 34, "100 to 150": 8, "150 to 200": 4, "200 to 250": 2, "250 to 300": 2, "300 to 350": 2, "350 to 400": 1, "over 400": 5}, "percent_of_heat_by_branch": {"1": 28, "2": 31, "3": 18, "4": 4, "5": 2, "6": 2, "7 to 33": 15}, "modes_that_carry_the_most_heat": [{"branch": 2, "at": "q = (0, 0, 1/9)", "equivalent_wavevectors": 2, "frequency_cm-1": 18, "speed_km_per_s": 2.8, "lifetime_ps": 92, "percent_of_heat": 2.7}, {"branch": 1, "at": "q = (1/11, 0, 0)", "equivalent_wavevectors": 2, "frequency_cm-1": 14, "speed_km_per_s": 2.6, "lifetime_ps": 100, "percent_of_heat": 2.3}, {"branch": 1, "at": "q = (0, 0, 1/9)", "equivalent_wavevectors": 2, "frequency_cm-1": 17, "speed_km_per_s": 2.5, "lifetime_ps": 89, "percent_of_heat": 2.2}, {"branch": 3, "at": "q = (1/11, 0, 0)", "equivalent_wavevectors": 2, "frequency_cm-1": 30, "speed_km_per_s": 5.8, "lifetime_ps": 13, "percent_of_heat": 1.5}, {"branch": 3, "at": "q = (0, 1/9, 1/9)", "equivalent_wavevectors": 2, "frequency_cm-1": 42, "speed_km_per_s": 5.4, "lifetime_ps": 11, "percent_of_heat": 1.4}, {"branch": 3, "at": "q = (0, 1/9, 0)", "equivalent_wavevectors": 2, "frequency_cm-1": 41, "speed_km_per_s": 5.6, "lifetime_ps": 10, "percent_of_heat": 1.3}, {"branch": 2, "at": "q = (1/11, 1/9, 0)", "equivalent_wavevectors": 2, "frequency_cm-1": 29, "speed_km_per_s": 3.2, "lifetime_ps": 34, "percent_of_heat": 1.2}, {"branch": 2, "at": "q = (1/11, 1/9, 1/9)", "equivalent_wavevectors": 2, "frequency_cm-1": 30, "speed_km_per_s": 3.2, "lifetime_ps": 33, "percent_of_heat": 1.2}], "heat_capacity_weighted_anharmonic_linewidth_percent_of_frequency": 2.9, "cubic_forces_at_classical_thermal_displacements_percent_of_harmonic": 18, "four_phonon_percent_of_heat_carrying_phonons_scattering": 12, "tunnelling_percent_of_conductivity": 11}, "structure": {"cell": {"a": 5.209, "b": 5.329, "c": 5.935, "alpha": 64.81, "beta": 88.24, "gamma": 87.64}, "sites": [["Mg", "1a", 0, 0, 0], ["V", "1a", 0.3053, 0.0423, 0.4454], ["V", "1a", 0.7889, 0.498, 0.435], ["O", "1a", 0.5473, 0.2232, 0.4561], ["O", "1a", 1.043, 0.3281, 0.3895], ["F", "1a", -0.0245, 0.8328, 0.3881], ["F", "1a", 0.1847, 0.8766, 0.7798], ["F", "1a", 0.3009, 0.1269, 0.1005], ["F", "1a", 0.4818, 0.6966, 0.5032], ["F", "1a", 0.7285, 0.731, 0.0929], ["F", "1a", 0.8267, 0.3346, 0.7902]], "relaxed_in": "r²SCAN+U (U = 1 eV on V)", "starting_structure": "a calculated one from the Materials Project"}, "ground_state": {"method": "r²SCAN+U", "program": "dft", "energy_above_hull_meV_per_atom": 73, "magnetic_order": "ferromagnetic", "kind_of_order_is_decided_in_this_method": false}, "notes_on_the_results": {"notes": ["The direction of the lowest principal value lies 2° from the normal to a and b.", "The conductivity would be 13% higher without four-phonon scattering, and 1% lower in the relaxation-time approximation.", "Our own correction for the longest sound waves, which phono3py's mesh samples poorly, gives 11% of the conductivity.", "The grains' walls are taken to scatter every phonon. The conductivity in grains includes 0.38 W/(m K) of tunnelling, which was calculated again with the walls' scattering added to the modes' widths. The values by axis within one grain include tunnelling.", "Tunnelling isn't calculated again for the mean values without four-phonon scattering and with one isotope of each element, but is held at 0.38 W/(m K).", "By the fitted force constants, the lowest optical mode at Γ is 90 cm⁻¹, with 65% of its kinetic energy on F (23% on F4 and 13% on F1) and 32% on O (19% on O2 and 13% on O1); and the lowest mode of the waves that double the cell, at q = (1/2, 0, 1/2), is 16 cm⁻¹, with 52% of its kinetic energy on F (12% on F3 and 10% on F4), 21% on V (14% on V1), 15% on Mg and 12% on O (12% on O1). Under 40 cm⁻¹ the fit can be off by tens of cm⁻¹, and can hide a weak instability. A mode can be low because its atoms are heavy, so these shares needn't show which atom is held most loosely.", "In its harmonic spectrum, by frozen waves, a mode at Γ or on the zone's boundary is too soft, beside the calculation's noise, to be sure of its frequency or that it's real.", "The remaining notes are on the crystal's structure and ground state.", "The crystal's relaxation moved far from the starting structure.", "Another structure of this formula, one from the Materials Project in space group P1 too but with its atoms arranged differently, lies 11 meV per atom below the crystal.", "The magnetic order is undecided, since the lowest states are too close to rank with confidence."]}, "run_times": {"this_property": ["Drawing of randomly displaced supercells: 3 s on 4 vCPUs (AMD EPYC).", "r²SCAN+U single point, 294 runs (spin-polarised): from 9 s (33 atoms, 18 k-points) to 2.0 min (55 atoms, 12 k-points) on 16 vCPUs, summing to 2.5 h.", "r²SCAN+U single point, 6 runs (33 atoms, 9 k-points, spin-polarised): 38 to 45 s each on 4 vCPUs (Intel Xeon), summing to 4.3 min.", "PBEsol+U single point, 4 runs (11 atoms, spin-polarised): from 11 s (36 k-points, light settings) to 24 s (72 k-points) on 4 vCPUs (Intel Xeon), summing to 69 s.", "PBEsol+U single point (11 atoms, 252 k-points, spin-polarised): 27 s on 16 vCPUs (Intel Xeon).", "PBEsol+U search for the lowest filling of the orbitals, 2 runs (11 atoms, 3×3×3 k-mesh, spin-polarised, light settings): 13 to 40 s each on 4 vCPUs (Intel Xeon).", "PBEsol+U relaxation (11 atoms, 72 k-points, spin-polarised, 7 steps): 15 s on 16 vCPUs (Intel Xeon).", "PBEsol+U single point with band energies, 3 runs (11 atoms, 252 k-points, spin-polarised): from 22 s (bands at 15 k-points) to 32 s (bands at 205 k-points) on 16 vCPUs (Intel Xeon), summing to 80 s.", "PBEsol+U DFPT permittivity and Born charges with their ground state (11 atoms, 150 k-points, further k-points of its own for the field's response, spin-polarised): 91 s on 16 vCPUs (Intel Xeon).", "phono3py and FourPhonon, phonon Boltzmann transport with three-phonon scattering and randomly sampled four-phonon processes, after a fit of force constants to given forces (11 atoms, 891 three-phonon q-points): 16 min on 16 vCPUs (AMD EPYC).", "Together these used 45 vCPU-hours."]}}